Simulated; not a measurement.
{"formula": "RbTlZrBr6", "space_group": "P-31c", "property": "Bader charges", "method": {"name": "r²SCAN+rVV10, with Bader's analysis of the density", "program": "our DFT code", "known_error": "In our tests on over 100 crystals, our DFT code's and VASP's mean charges of an element differed by 0.01 e in the median, and by about 0.3 e at most, in perchlorates, where our DFT code's match a calculation with all the electrons."}, "notes": ["A Bader charge is not an oxidation state: in a salt it's usually smaller, and in an alloy it also counts how the atoms share the space.", "Our own script averages the atoms' charges, and gives any maximum of the density on a bond between two like atoms of a non-metal or metalloid to those atoms.", "The values leave out spin–orbit coupling.", "The remaining notes are on the crystal's structure and ground state.", "The gap of a halide in r²SCAN+rVV10 is typically 25 to 35% too narrow, by our tests.", "With spin–orbit coupling a gap in r²SCAN+rVV10 is usually too narrow, so it needn't be nearer the real one than the gap without."], "values": {"mean_charges_e": {"Rb": 0.86, "Tl": 0.72, "Zr": 2.28, "Br": -0.65}, "mean_basin_volumes_Å3": {"Rb": 29.2, "Tl": 33.9, "Zr": 12.7, "Br": 41.3}}, "structure": {"cell": {"a": 7.951, "c": 12.469}, "sites": [["Rb", "2b", 0, 0, 0], ["Tl", "2c", "1/3", "2/3", 0.25], ["Zr", "2d", "2/3", "1/3", 0.25], ["Br", "12i", 0.0602, 0.3993, 0.6278]], "relaxed_in": "r²SCAN+rVV10", "starting_structure": "a calculated one from the Alexandria database"}, "ground_state": {"method": "r²SCAN+rVV10", "program": "our DFT code", "energy_above_hull_meV_per_atom": 72, "magnetic_order": "none"}, "notes_on_the_results": {"notes": ["The basins leave out 5% of the cell, where the density is under 0.001 electrons per bohr³."]}, "run_times": {"this_property": ["Our DFT code, r²SCAN+rVV10 single point with Bader charges (18 atoms, 75 k-points): 29 s on 16 vCPUs (Intel Xeon)."]}}